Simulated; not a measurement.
{"formula": "C26H16N4O4", "space_group": "P-1", "property": "effective masses", "method": {"name": "r²SCAN+rVV10 without spin–orbit coupling or phonons, as the bare bands' conductivity masses, averaged over each edge's carriers at 300 K", "program": "The DFT code and BoltzTraP2 26.3.1"}, "notes": ["A carrier's mass is the harmonic mean over directions.", "The distance to the next band is the least at one k-point, among the states within 0.1 eV of the edge.", "A density-of-states mass gives the effective density of states at 300 K, and can lie under the conductivity mass where a band isn't parabolic.", "Coordinates of k are in the reciprocal axes of the conventional cell."], "caution": "Some of these results are doubtful; see the notes after them.", "structure": {"cell": {"a": 5.465, "b": 7.217, "c": 12, "alpha": 76.47, "beta": 87.36, "gamma": 88.74}, "sites": [["C", "2i", 0.0213, 0.0572, 0.0392], ["C", "2i", 0.0914, 0.6643, 0.878], ["C", "2i", 0.0911, 0.3234, 0.3914], ["C", "2i", 0.1316, 0.7677, 0.5761], ["C", "2i", 0.1331, 0.7847, 0.9588], ["C", "2i", 0.1648, 0.4098, 0.2684], ["C", "2i", 0.1721, 0.2648, 0.5912], ["C", "2i", 0.1876, 0.8379, 0.46], ["C", "2i", 0.2176, 0.0111, 0.1131], ["C", "2i", 0.2451, 0.3387, 0.4775], ["C", "2i", 0.27, 0.1341, 0.191], ["C", "2i", 0.3236, 0.742, 0.0329], ["C", "2i", 0.3656, 0.8549, 0.1099], ["H", "2i", 0.0656, 0.5438, 0.2389], ["H", "2i", 0.2589, 0.7872, 0.6391], ["H", "2i", 0.2914, 0.275, 0.6596], ["H", "2i", 0.3581, 0.9124, 0.4318], ["H", "2i", 0.361, 0.4372, 0.2597], ["H", "2i", 0.4217, 0.4059, 0.4557], ["H", "2i", 0.4427, 0.6207, 0.0315], ["H", "2i", 0.5169, 0.822, 0.1667], ["O", "2i", 0.2223, 0.527, 0.8718], ["O", "2i", 0.4476, 0.1106, 0.2508], ["N", "2i", 0.0409, 0.8226, 0.3766], ["N", "2i", 0.1099, 0.2884, 0.1908]], "relaxed_in": "r²SCAN+rVV10", "starting_structure": "a measured one from the Crystallography Open Database"}, "values": {"electron_mass_mₑ": 2.8, "electron_masses_by_direction_mₑ": {"along a": 1.0, "at 7° from b": 13, "at 6° from the normal to the ab plane": 50}, "electron_density_of_states_mass_mₑ": 5.7, "effective_density_of_conduction_states_at_300_K_per_cm3": 3.4e+20, "conduction_bottom_at": "near k = (0.46, −0.29, 0.28)", "distance_to_the_next_conduction_band_eV": 1.82, "hole_mass_mₑ": 6.1, "hole_masses_by_direction_mₑ": {"at 26° from [11−1]": 4.9, "at 26° from b": 6.3, "at 19° from [1−11]": 7.9}, "hole_density_of_states_mass_mₑ": 4.6, "effective_density_of_valence_states_at_300_K_per_cm3": 2.5e+20, "valence_top_at": "zone-boundary point k = (0.5, 0.5, 0)", "distance_to_the_next_valence_band_eV": 0.03}, "ground_state": {"method": "r²SCAN+rVV10", "program": "dft", "energy_above_hull_meV_per_atom": 211, "magnetic_order": "none"}, "notes_on_the_results": {"notes": ["The conduction band comes within 0.02 eV of its bottom at the zone-boundary point k = (0.5, 0.5, 0) too.", "The remaining notes are on the crystal's structure and ground state.", "Its volume ends 7% smaller than in the measured structure from which it began. The calculation leaves out thermal and zero-point expansion.", "In our tests on crystals of molecules, so narrow a gap in r²SCAN+rVV10 was typically 25 to 40% narrower than HSE06's, which may itself be too narrow."], "on_the_method": {"known_error": "We have no test on crystals of molecules or on bands as narrow as its holes', whose masses depend strongly on the functional, and whose real carriers often hop as small polarons."}}, "run_times": {"this_property": ["r²SCAN+rVV10 single point with band energies, 6 runs (50 atoms, 24 k-points): from 8 s (bands at 1 k-point) to 35 s (bands at 320 k-points) on 16 vCPUs (AMD EPYC), summing to 2.3 min.", "BoltzTraP2, band interpolation and Boltzmann transport (50 atoms, 5 bands, 571 irreducible k-points): 5 s on 4 vCPUs (AMD EPYC).", "Together these used 37 vCPU-minutes."]}}